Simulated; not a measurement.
{"formula": "Gd3NiSi2", "space_group": "Pnma", "property": "plasma frequency and Fermi velocity", "method": {"name": "r²SCAN", "program": "The DFT code and BoltzTraP2 26.3.1", "known_error": "In our tests on 28 metals, its plasma frequencies missed the measured ones by 13% in the median and were mostly too high, most of all in the magnets Fe and FeSn, at 1.7 and 2.6 times the measured."}, "notes": ["BoltzTraP2 interpolated the bands from 192 irreducible k-points. The sums over the Fermi surface are at 300 K, without spin–orbit coupling. The plasma frequency is Drude's, unscreened. All electrons are taken to have one mean free path λ, which isn't calculated. Correlations that make electrons heavier are left out.", "These are the figures of the magnetic order that is given, and can change much with that order.", "The remaining notes are on the crystal's structure and ground state.", "r²SCAN can choose the wrong magnetic order in a metal."], "structure": {"cell": {"a": 11.446, "b": 4.1, "c": 11.454}, "sites": [["Gd", "4c", 0.0582, 0.25, 0.1243], ["Gd", "4c", 0.2116, 0.25, 0.8028], ["Gd", "4c", 0.3825, 0.25, 0.0587], ["Ni", "4c", 0.1297, 0.25, 0.3668], ["Si", "4c", 0.3007, 0.25, 0.4919], ["Si", "4c", 0.4708, 0.25, 0.8146]], "relaxed_in": "r²SCAN", "starting_structure": "a measured one from the Crystallography Open Database"}, "values": {"plasma_frequency_eV": 1.69, "rms_fermi_velocity_1e5_m_per_s": 2.31, "resistivity_times_mean_free_path_1e-16_ohm_m2": 42.6, "lowest_plasma_frequency_eV": 0.87, "highest_plasma_frequency_eV": 2.64, "resistivity_times_mean_free_path_along_best_axis_1e-16_ohm_m2": 18.3, "resistivity_times_mean_free_path_along_worst_axis_1e-16_ohm_m2": 133, "spin_polarisation_of_current_percent": 16}, "ground_state": {"method": "r²SCAN", "program": "dft", "energy_above_hull_meV_per_atom": 0, "magnetic_order": "ferromagnetic"}, "notes_on_the_results": {"notes": ["The plasma frequency is 2.64 eV along b, 0.92 along c and 0.87 along a, with a root mean square of 1.69.", "The resistivity times λ is 18.3 × 10⁻¹⁶ Ω m² along b, 120 along c and 133 along a, with a harmonic mean of 42.6.", "The mean plasma frequency is 1.29 eV for the majority spin and 1.09 eV for the minority spin, which add in squares. In these sums the two spins have 0.34 and 0.12 states per eV and atom, with root-mean-square velocities of 2.05 and 2.95 × 10⁵ m/s. With one relaxation time, the current's spin polarisation is 16%, in favour of the majority spin."]}, "run_times": {"this_property": ["r²SCAN single point with band energies, 10 runs (24 atoms, 162 k-points, spin-polarised): from 75 s (bands at 36 k-points) to 2.5 min (bands at 108 k-points) on 16 vCPUs (AMD EPYC), summing to 19 min.", "BoltzTraP2, band interpolation and Boltzmann transport, 3 runs (24 atoms): from 3 s (28 bands, 36 irreducible k-points) to 5 s (28 bands, 192 irreducible k-points) on 4 vCPUs (AMD EPYC), summing to 11 s.", "Together these used 5.1 vCPU-hours."]}}